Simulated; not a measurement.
{"formula": "TiS2", "space_group": "P-3m1", "property": "relaxed structure and ground state", "method": {"name": "vdW-DF3-opt2", "program": "VASP 6.6.1", "in_general": "The crystal is relaxed with density functional theory in VASP, a plane-wave PAW code, using vdW-DF3-opt2, a nonlocal van der Waals functional, with spin. DFT starts from a learned potential's guess (PET-MAD or PET-OMat) where that lies near the starting structure, and from the starting structure too where the guess goes far. A few collinear magnetic orders are tried wherever a moment survives, and the relaxation keeps the starting symmetry unless such an order lowers it. All this is at 0 K, for perfectly ordered crystals, without zero-point energy, spin–orbit coupling or a Hubbard U. VASP gives the energies, forces and stresses, and our own optimiser moves the atoms and the cell, with the stress corrected for the finite cutoff."}, "values": {"volume_Å3_per_atom": 18.57, "density_g_per_cm3": 3.34, "formation_energy_eV_per_atom": -1.403, "band_gap_eV": 0.0, "magnetic_order": "none"}, "structure": {"cell": {"a": 3.383, "c": 5.622}, "sites": [["Ti", "1a", 0, 0, 0], ["S", "2d", "1/3", "2/3", 0.2532]], "relaxed_in": "vdW-DF3-opt2", "starting_structure": "a measured one from the Crystallography Open Database", "before_relaxation": {"space_group": "P-3m1", "cell": {"a": 3.412, "c": 5.695}, "sites": [["Ti", "1a", 0, 0, 0], ["S", "2d", "1/3", "2/3", 0.25]]}}, "measured": ["Measured at an unlisted temperature: a = 3.412 Å and c = 5.695 Å (Ehrlich, Zeitschrift für anorganische und allgemeine Chemie 260, 1, 1949; COD 1537865). The relaxed volume is 3.0% smaller. In the measured cell, the relaxed fractional coordinates put every atom within 0.02 Å of its measured place."], "notes_on_the_results": {"notes": ["Relaxed TiS₂: space group P-3m1, 3 atoms in the primitive cell, 18.57 Å³ per atom, 3.34 g/cm³", "Neighbours: Ti has 6 S at 2.42 Å [TiS₆ octahedron]. S has 3 Ti at 2.42 Å. The shortest Ti–Ti distance is 3.38 Å.", "The strongest bonds, judged by their lengths, form layers, and the shortest contact between those is S–S at 3.39 Å.", "Formation energy: −1.403 eV per atom, from ω-Ti (space group P6/mmm; vdW-DF3-opt2 puts this form 12 meV per atom lower than hcp Ti) and orthorhombic S₈ (space group Fddd).", "Magnetism: no moments. No lower state came from starting with parallel spins.", "Band gap (vdW-DF3-opt2): none, as the valence and conduction bands overlap, by at least 0.23 eV. The density of states at the Fermi level, averaged over about 0.1 eV, is 0.15 per eV per atom."]}, "run_times": {"this_calculation": ["VASP, vdW-DF3-opt2 single point, 3 runs (3 atoms, light settings): from 19 s (81 k-points, spin-polarised) to 30 s (450 k-points, spin-polarised) on 16 vCPUs (AMD EPYC), summing to 70 s.", "The learned potential PET-OMat, finite-difference Hessian to precondition DFT's relaxation, 3 runs (3 atoms): 7 to 8 s each on 4 vCPUs (Intel Xeon), summing to 23 s.", "VASP, vdW-DF3-opt2 relaxation, 3 runs (3 atoms): from 58 s (450 k-points, 3 steps) to 5.0 min (2,304 k-points, 4 steps) on 16 vCPUs, summing to 7.5 min.", "VASP, vdW-DF3-opt2 single point with band energies (3 atoms, 972 k-points, bands at 1,050 k-points): 3.6 min on 16 vCPUs (Intel Xeon).", "Together these used 3.3 vCPU-hours."]}}